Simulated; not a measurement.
{"formula": "Ba8PdAu4", "space_group": "R-3m", "property": "Bader charges", "method": {"name": "r²SCAN, with Bader's analysis of the density", "program": "our DFT code", "known_error": "In our tests on over 100 crystals, our DFT code's and VASP's mean charges of an element differed by 0.01 e in the median, and by about 0.3 e at most, in perchlorates, where our DFT code's match a calculation with all the electrons."}, "notes": ["Sites are numbered by element in the order of the structure's list, and are given only where an element's atoms differ by 0.05 e or more.", "A Bader charge is not an oxidation state: in a salt it's usually smaller, and in an alloy it also counts how the atoms share the space.", "Our own script averages the atoms' charges, and gives any maximum of the density on a bond between two like atoms of a non-metal or metalloid to those atoms.", "Electrons between the atoms, as in an electride, count as an atom's unless the density has a maximum there.", "The values leave out spin–orbit coupling."], "structure": {"cell": {"a": 9.413, "c": 22.772}, "sites": [["Ba", "6c", 0, 0, 0.244], ["Ba", "18h", 0.1604, 0.8396, 0.0843], ["Pd", "3a", 0, 0, 0], ["Au", "3b", 0, 0, 0.5], ["Au", "9d", 0.5, 0, 0.5]], "relaxed_in": "r²SCAN", "starting_structure": "a calculated one from the Alexandria database"}, "values": {"mean_charges_e": {"Ba": 0.94, "Pd": -1.63, "Au": -1.47}, "charges_of_unlike_sites_e": {"Ba1": 0.67, "Ba2": 1.03, "Au1": -1.37, "Au2": -1.51}, "mean_basin_volumes_Å3": {"Ba": 43.9, "Pd": 45.7, "Au": 46.5}}, "ground_state": {"method": "r²SCAN", "program": "our DFT code", "energy_above_hull_meV_per_atom": 21, "magnetic_order": "none"}, "run_times": {"this_property": ["Our DFT code, r²SCAN single point with Bader charges (13 atoms, 196 k-points): 20 s on 16 vCPUs (AMD EPYC)."]}}